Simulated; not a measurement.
{"formula": "PbPt(PO4)2", "space_group": "C2/m", "property": "refractive index and optical absorption", "method": {"name": "r²SCAN by independent particles, moved to HSE06's gap, without excitons, local fields, phonons or spin–orbit coupling", "program": "dft", "known_error": "In our tests on 54 crystals with direct gaps over 1.2 eV, it missed the refractive index measured below the gap by 3% on average, while Abbe numbers were about a quarter too high, and absorption near the edge was often only half the measured."}, "notes": ["If p, d or f levels of Pb and Pt form a band edge, spin–orbit coupling mixes them, which can brighten a weak or forbidden transition, though not one that parity forbids, and can shrink the spread between polarisations.", "If this gap lies between the filled and the empty d levels of Pt, excitations within that shell can absorb light far below it.", "The onsets share the error of HSE06's gap. We have no test on such crystals, and in our tests on nine compounds of Pd, Pt or Ir without moments, none an oxide, fluoride or chloride, HSE06 missed the measured gap by 0.3 eV on average, either way.", "Coordinates of k are in the reciprocal axes of the conventional cell.", "The remaining notes are on the crystal's structure and ground state.", "In our tests on compounds of Rh, Ir, Pd, Pt or Au with oxygen or a halogen, the gap in r²SCAN was typically 30 to 50% narrower than HSE06's, which may itself be too wide."], "structure": {"cell": {"a": 7.927, "b": 5.197, "c": 7.542, "beta": 93.84}, "sites": [["Pb", "2a", 0, 0, 0], ["Pt", "2c", 0, 0, 0.5], ["P", "4i", 0.37, 0, 0.7076], ["O", "4i", 0.2486, 0, 0.5422], ["O", "4i", 0.305, 0, 0.8911], ["O", "8j", 0.0137, 0.2561, 0.3027]], "relaxed_in": "r²SCAN", "starting_structure": "a calculated one from the Open Quantum Materials Database"}, "values": {"refractive_index_at_long_wavelengths": 1.98, "electronic_permittivity": 3.92, "refractive_index_at_589_nm": 2.04, "refractive_index_at_589_nm_by_polarisation": {"at 24° from a": 1.98, "along b": 2.02, "at 20° from c": 2.11}, "birefringence_at_long_wavelengths": 0.11, "birefringence_at_589_nm": 0.13, "abbe_number": 23, "onset_of_direct_absorption_at_1_per_μm_eV": 3.47, "onset_above_band_gap_eV": 0.18, "onset_of_direct_absorption_at_10_per_μm_eV": 4.56, "direct_absorption_at_589_nm_per_μm": 0, "efficiency_of_an_ideal_solar_cell_0.5_μm_thick_by_direct_absorption_percent": 1.1}, "ground_state": {"method": "r²SCAN", "program": "dft", "energy_above_hull_meV_per_atom": 0, "magnetic_order": "none"}, "notes_on_the_results": {"notes": ["Every transition is moved up by 1.26 eV, which makes the least direct gap 3.45 eV, as in HSE06. The band gap in HSE06 is 3.28 eV, and without phonons nothing is absorbed between the two.", "The transition across r²SCAN's least direct gap, at a point near k = (0.07, 0.5, 0.03), is weak: its Kane energy 2|p|²/m is 0.14 eV, as a mean over polarisations. No transition at that point up to 3.0 eV higher has a mean Kane energy of 1 eV.", "Some polarisation reaches 1 per μm at 3.45 eV, and at 4.17 eV all of them do, a spread of 0.71 eV. The first polarisation lies at 35° from c and the last at 44° from a, 85° apart.", "Up to 10 eV, the mean ε₂, smoothed by 0.1 eV, has 6 peaks, of which the lowest in energy and the most prominent are 2.8 at 5.4 eV, 3.1 at 5.9 eV, 4.1 at 6.7 eV and 3.6 at 7.4 eV."]}, "run_times": {"this_property": ["HSE06 single point with band energies (12 atoms, 64 k-points, bands at 7 k-points): 44 s on 16 vCPUs (Intel Xeon).", "r²SCAN single point with independent-particle optics (12 atoms, 108 k-points, 85 bands, k·p interpolation between the k-points): 65 s on 4 vCPUs (Intel Xeon).", "r²SCAN single point with independent-particle optics (12 atoms, 108 k-points, 1 k-point for the optics, 23 empty bands): 22 s on 4 vCPUs (Intel Xeon).", "Together these used 18 vCPU-minutes."]}}